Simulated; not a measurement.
{"formula": "CaGaAl", "space_group": "Pnma", "property": "plasma frequency and Fermi velocity", "method": {"name": "r²SCAN", "program": "The DFT code and BoltzTraP2 26.3.1", "known_error": "In our tests on 28 metals, its plasma frequencies missed the measured ones by 13% in the median and were mostly too high, most of all in the magnets Fe and FeSn, at 1.7 and 2.6 times the measured."}, "notes": ["BoltzTraP2 interpolated the bands from 360 irreducible k-points. The sums over the Fermi surface are at 300 K, without spin–orbit coupling. The plasma frequency is Drude's, unscreened. All electrons are taken to have one mean free path λ, which isn't calculated. Correlations that make electrons heavier are left out."], "structure": {"cell": {"a": 7.392, "b": 4.494, "c": 7.751}, "sites": [["Ca", "4c", 0.0056, 0.25, 0.1991], ["Ga", "4c", 0.2995, 0.25, 0.9056], ["Al", "4c", 0.1738, 0.25, 0.5829]], "relaxed_in": "r²SCAN", "starting_structure": "a calculated one from the Alexandria database"}, "values": {"plasma_frequency_eV": 2.81, "rms_fermi_velocity_1e5_m_per_s": 5.3, "resistivity_times_mean_free_path_1e-16_ohm_m2": 35.3, "lowest_plasma_frequency_eV": 2.07, "highest_plasma_frequency_eV": 3.12, "resistivity_times_mean_free_path_along_best_axis_1e-16_ohm_m2": 29.7, "resistivity_times_mean_free_path_along_worst_axis_1e-16_ohm_m2": 56.4}, "ground_state": {"method": "r²SCAN", "program": "dft", "energy_above_hull_meV_per_atom": 0, "magnetic_order": "none"}, "notes_on_the_results": {"notes": ["The plasma frequency is 3.12 eV along b, 3.10 along c and 2.07 along a, with a root mean square of 2.81. On their own k-mesh, these sums have 0.23 states per eV and atom at the Fermi level.", "The resistivity times λ is 29.7 × 10⁻¹⁶ Ω m² along c, 29.9 along b and 56.4 along a, with a harmonic mean of 35.3."]}, "run_times": {"this_property": ["r²SCAN single point with band energies, 5 runs (12 atoms, 168 k-points): from 9 s (bands at 63 k-points) to 18 s (bands at 320 k-points) on 16 vCPUs (AMD EPYC), summing to 68 s.", "BoltzTraP2, band interpolation and Boltzmann transport, 3 runs (12 atoms, 7 bands): from 3 s (63 irreducible k-points) to 4 s (360 irreducible k-points) on 4 vCPUs (AMD EPYC), summing to 11 s.", "Together these used 19 vCPU-minutes."]}}